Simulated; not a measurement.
{"material": "amorphous SiO₂/largely crystalline HfO₂ with an oxide layer of 75% Ca and 25% Sc", "family": "dipole layers between amorphous silica and largely crystalline hafnia", "design": {"dopant": "Ca", "codopant": "Sc", "share": 25}, "added_cations_1e14_per_cm2": {"Ca": 5.44, "Sc": 1.81}, "method": "Learned potentials made this structure. NEP89 quenched the two films, and PET-MAD relaxed them, and then, with every mass set to 25 u, melted the middle of the stack at 5000 K, held it at 3200 K for 4.5 ps, cooled it to 1400 K in 9 ps and then to 100 K, and relaxed it. r²SCAN at 500 eV (PAW, Γ point, dipole correction) then relaxed it for up to 12 steps, towards 0.12 eV/Å. Atoms tagged 0 stayed where the potentials put them, and those tagged 2 moved as one body. The undoped stacks' and crystalline oxides' values were calculated beforehand in the DFT code, with the same PAW files. A threshold shift is the vacuum step of a blank, which is the same stack with a layer of HfO₂, less this stack's.", "check_against_measurements": "This method missed its check: for six elements, differences between mean shifts were 0.32 V off, where 0.25 was allowed and predicting no change gives 0.44. That supports a large change's direction, and not its size. The other quantities are unchecked. No measured shift was compared for Ca. Measured with Sc alone, in other stacks: −0.05 V for a whole film of its oxide, with fixed charge taken out (Adachi et al., ECS Transactions 11(4), 157, 2007).", "limits": "There is no silicon channel, gate metal or fixed charge, and the layer was put at the interface by hand. The potentials have no explicit long-range electrostatics. PET-MAD's energies favour large dipoles more than r²SCAN's do, so it probably exaggerates differences between layers. The slab's free faces can set its gap. The melt's height is fixed by an assumed volume for each oxide, which the added thickness mostly repeats.", "note": "This is one small glass. Its step scatters from glass to glass by 0.6 to 1.2 V, depending on the layer, so only the mean of many is a prediction. A state's shares are as the DFT code divides it among the atoms, and another division would give other shares.", "zero_of_the_shifts": "The blank only adds HfO₂ to HfO₂, which should shift nothing, yet its vacuum step lies 0.26 ± 0.05 V from that of the stack with no layer, for an unknown cause. So the zero of these shifts is unsure by about that much, and those from the blank were mostly more negative than the measured ones.", "threshold_shift_of_all_cells_V": {"mean": -0.64, "standard_error": 0.078, "cells": 128, "mean_from_the_stack_with_no_layer": -0.376}, "r2SCAN": {"vacuum_step_hafnia_less_silica_eV": -1.374, "slab_gap_eV": 4.286, "highest_filled_state_shares": {"Si": 0.05, "O": 0.93, "Hf": 0.0, "Ca": 0.02, "Sc": 0.0}, "lowest_empty_state_shares": {"Si": 0.0, "O": 0.39, "Hf": 0.61, "Ca": 0.0, "Sc": 0.01}, "threshold_shift_V": 0.523, "largest_force_left_eV_per_angstrom": 0.114, "dopants": {"Ca": {"effective_coordination_number": 4.7, "oxygen_bond_angstrom": 2.363, "share_of_its_oxygens_on_Si": 0.57, "share_of_its_oxygens_on_Hf": 0.48}, "Sc": {"effective_coordination_number": 5.65, "oxygen_bond_angstrom": 2.139, "share_of_its_oxygens_on_Si": 0.18, "share_of_its_oxygens_on_Hf": 0.82}}, "Si_O_Si_bridges": 43, "oxygens_on_one_Si": 10, "O_O_bonds": 0}, "structure_from_the_learned_potentials": {"cell_angstrom": [10.5, 10.5, 29.0], "elements": "Si O Si O O O O O O Si O O O O Si Si O Si O Si O O O O Si O Si Si O O Si O O Si Si Si O O O Si O Si O O O Si Si Si Si O O O O O O O O O O O Si Si O O Si O O Si O O O O O O O Hf Hf O O Hf O O O Hf O O Hf O Hf O O Hf O Hf O O Hf Hf O O Hf O O Hf O O O O Hf Hf Hf O O O O O Hf O Hf O O O O O O O O Hf Hf O O O Hf Hf Hf O O O O O O Hf Hf O Ca Ca O Sc O Ca O O O O O Ca Ca O Ca Sc O", "tags": "00010100001101010001111001111001111101100101001000011001000111011110001111212111112121212121211111221211212122221112212222211211122122121222122211111111111111111", "positions_angstrom": [[9.522, 5.212, 6.606], [1.116, 10.161, 7.816], [8.882, 2.516, 6.599], [2.329, 0.936, 12.381], [2.77, 6.05, 5.773], [10.356, 1.342, 17.827], [8.828, 3.955, 5.822], [6.67, 3.954, 9.172], [2.35, 8.626, 5.891], [1.227, 9.735, 6.227], [9.457, 3.222, 13.99], [1.489, 4.335, 13.864], [7.623, 1.512, 6.332], [2.158, 9.024, 10.985], [9.323, 7.994, 6.546], [2.765, 5.105, 9.284], [2.025, 3.406, 5.511], [4.542, 7.228, 9.056], [2.175, 1.933, 7.562], [2.816, 10.467, 11.256], [7.794, 1.533, 10.427], [0.495, 1.746, 9.536], [4.432, 10.275, 11.744], [5.944, 7.46, 8.238], [6.15, 8.318, 6.858], [4.519, 8.242, 10.259], [8.511, 6.129, 12.04], [9.566, 7.844, 9.773], [2.864, 0.582, 9.73], [8.635, 5.38, 7.973], [1.447, 2.0, 6.104], [6.686, 9.74, 10.492], [8.541, 9.054, 19.706], [6.973, 8.087, 13.65], [0.102, 3.953, 13.134], [0.399, 3.199, 10.288], [1.71, 0.561, 5.384], [5.565, 2.543, 11.188], [7.316, 5.082, 12.26], [3.375, 7.465, 6.342], [9.518, 6.581, 5.763], [6.748, 0.224, 15.252], [7.717, 8.217, 6.438], [4.289, 5.695, 9.669], [3.365, 7.484, 7.967], [2.111, 4.739, 6.487], [1.822, 7.438, 10.925], [8.258, 4.146, 8.949], [6.875, 0.624, 7.498], [3.033, 4.495, 7.783], [9.944, 7.774, 8.052], [7.226, 9.626, 14.098], [0.319, 2.967, 11.869], [5.924, 9.937, 6.95], [8.842, 2.826, 8.197], [9.212, 9.401, 10.247], [4.935, 7.755, 5.886], [0.576, 4.932, 6.986], [10.242, 9.147, 5.857], [0.214, 7.542, 10.869], [8.025, 10.447, 9.946], [6.365, 2.4, 9.83], [5.98, 1.523, 8.49], [8.479, 6.768, 10.463], [5.428, 9.13, 11.229], [9.466, 4.07, 10.104], [9.964, 5.457, 12.612], [1.67, 0.915, 8.714], [10.326, 1.927, 6.227], [8.086, 10.448, 8.343], [1.828, 3.976, 10.005], [1.948, 6.47, 9.615], [3.153, 3.949, 17.867], [6.466, 1.681, 14.491], [1.377, 4.725, 23.612], [1.483, 10.332, 18.261], [8.382, 6.17, 22.082], [9.726, 4.037, 18.425], [6.551, 6.829, 17.904], [10.145, 7.806, 19.445], [8.055, 0.483, 16.224], [1.326, 6.448, 19.941], [6.626, 2.334, 21.606], [1.278, 5.145, 18.294], [1.371, 2.281, 23.549], [4.882, 6.507, 20.003], [3.126, 3.577, 23.188], [3.15, 6.414, 18.013], [6.627, 3.584, 23.192], [3.234, 6.357, 14.946], [4.88, 9.976, 23.608], [3.12, 2.493, 19.407], [10.124, 7.577, 21.591], [3.152, 7.848, 19.456], [8.33, 1.475, 19.653], [4.813, 8.968, 19.517], [8.612, 10.455, 18.095], [6.393, 2.473, 19.454], [6.63, 10.304, 21.795], [8.383, 9.982, 23.606], [10.26, 2.47, 19.509], [3.13, 5.048, 21.796], [4.368, 3.563, 14.481], [6.666, 8.096, 19.506], [10.127, 10.303, 21.785], [4.723, 3.669, 19.862], [3.125, 2.327, 21.601], [10.118, 6.503, 17.864], [4.88, 0.918, 22.086], [10.13, 8.831, 23.174], [1.378, 0.915, 22.074], [10.119, 2.331, 21.595], [4.848, 1.151, 19.893], [3.002, 1.188, 17.881], [8.402, 6.489, 19.884], [8.378, 2.289, 23.558], [4.88, 6.166, 22.085], [7.864, 4.28, 16.341], [3.132, 8.829, 23.179], [6.64, 7.582, 21.6], [3.134, 7.575, 21.596], [3.132, 10.3, 21.788], [4.874, 4.728, 23.616], [1.385, 1.126, 19.934], [6.735, 9.769, 18.242], [1.38, 7.534, 23.544], [1.414, 3.658, 19.688], [3.094, 4.548, 15.668], [8.235, 5.484, 17.954], [8.39, 7.538, 23.557], [6.629, 5.055, 21.803], [5.048, 4.959, 16.501], [8.378, 0.922, 22.08], [1.379, 6.162, 22.078], [4.872, 5.154, 18.504], [4.873, 2.284, 23.562], [6.867, 4.338, 18.893], [4.885, 7.535, 23.555], [8.38, 4.732, 23.613], [10.129, 5.049, 21.792], [5.88, 8.101, 12.382], [6.635, 8.832, 23.184], [10.126, 3.578, 23.184], [1.381, 9.976, 23.599], [4.744, 7.6, 16.251], [4.716, 6.042, 13.085], [6.162, 7.146, 14.64], [6.124, 3.314, 15.927], [1.129, 4.576, 16.389], [7.647, 2.86, 12.631], [10.243, 9.266, 17.816], [1.426, 8.971, 19.737], [5.41, 10.106, 15.966], [5.886, 2.076, 17.548], [8.353, 7.446, 13.053], [4.245, 1.876, 12.979], [9.8, 3.057, 16.156], [3.053, 9.129, 17.693], [1.202, 6.546, 13.917], [4.795, 0.005, 17.959], [2.532, 6.767, 12.196]]}, "structure_after_r2SCAN": {"cell_angstrom": [10.5, 10.5, 29.0], "elements": "Si O Si O O O O O O Si O O O O Si Si O Si O Si O O O O Si O Si Si O O Si O O Si Si Si O O O Si O Si O O O Si Si Si Si O O O O O O O O O O O Si Si O O Si O O Si O O O O O O O Hf Hf O O Hf O O O Hf O O Hf O Hf O O Hf O Hf O O Hf Hf O O Hf O O Hf O O O O Hf Hf Hf O O O O O Hf O Hf O O O O O O O O Hf Hf O O O Hf Hf Hf O O O O O O Hf Hf O Ca Ca O Sc O Ca O O O O O Ca Ca O Ca Sc O", "tags": "00010100001101010001111001111001111101100101001000011001000111011110001111212111112121212121211111221211212122221112212222211211122122121222122211111111111111111", "positions_angstrom": [[9.522, 5.212, 6.606], [1.116, 10.161, 7.816], [8.882, 2.516, 6.599], [2.204, 0.923, 12.349], [2.77, 6.05, 5.773], [9.783, 1.691, 17.682], [8.828, 3.955, 5.822], [6.67, 3.954, 9.172], [2.35, 8.626, 5.891], [1.227, 9.735, 6.227], [9.255, 3.28, 13.879], [1.282, 4.448, 13.821], [7.623, 1.512, 6.332], [2.082, 9.012, 10.976], [9.323, 7.994, 6.546], [2.741, 5.123, 9.272], [2.025, 3.406, 5.511], [4.542, 7.228, 9.056], [2.175, 1.933, 7.562], [2.749, 10.45, 11.254], [7.76, 1.558, 10.429], [0.502, 1.756, 9.54], [4.354, 10.289, 11.753], [5.944, 7.46, 8.238], [6.15, 8.318, 6.858], [4.454, 8.329, 10.171], [8.321, 6.196, 12.018], [9.5, 7.862, 9.763], [2.854, 0.563, 9.728], [8.635, 5.38, 7.973], [1.447, 2.0, 6.104], [6.64, 9.782, 10.489], [7.96, 9.389, 19.567], [6.748, 8.137, 13.62], [-0.08, 4.022, 13.066], [0.395, 3.213, 10.279], [1.71, 0.561, 5.384], [5.482, 2.563, 11.136], [7.144, 5.133, 12.203], [3.375, 7.465, 6.342], [9.518, 6.581, 5.763], [6.311, 0.364, 15.09], [7.717, 8.217, 6.438], [4.252, 5.72, 9.7], [3.365, 7.484, 7.967], [2.111, 4.739, 6.487], [1.753, 7.429, 10.854], [8.258, 4.146, 8.949], [6.875, 0.624, 7.498], [3.033, 4.495, 7.783], [9.944, 7.774, 8.052], [6.895, 9.711, 14.025], [0.301, 3.017, 11.863], [5.924, 9.937, 6.95], [8.842, 2.826, 8.197], [9.183, 9.42, 10.26], [4.935, 7.755, 5.886], [0.576, 4.932, 6.986], [10.242, 9.147, 5.857], [0.146, 7.511, 10.841], [7.998, 10.469, 9.952], [6.34, 2.408, 9.817], [5.98, 1.523, 8.49], [8.366, 6.839, 10.452], [5.355, 9.17, 11.186], [9.476, 4.094, 10.083], [9.777, 5.511, 12.549], [1.67, 0.915, 8.714], [10.326, 1.927, 6.227], [8.086, 10.448, 8.343], [1.836, 3.986, 10.014], [1.884, 6.476, 9.533], [2.587, 4.268, 17.696], [6.056, 1.813, 14.309], [0.778, 5.1, 23.446], [0.904, 10.667, 18.1], [7.783, 6.545, 21.916], [9.185, 4.391, 18.248], [5.963, 7.138, 17.745], [9.564, 8.148, 19.276], [7.56, 0.691, 16.09], [0.744, 6.803, 19.758], [6.026, 2.709, 21.44], [0.731, 5.512, 18.114], [0.771, 2.656, 23.383], [4.314, 6.869, 19.841], [2.526, 3.952, 23.022], [2.611, 6.744, 17.854], [6.028, 3.959, 23.026], [2.875, 6.557, 14.824], [4.281, 10.35, 23.442], [2.542, 2.829, 19.241], [9.524, 7.952, 21.425], [2.575, 8.2, 19.277], [7.753, 1.828, 19.513], [4.229, 9.323, 19.344], [8.041, 10.783, 17.981], [5.815, 2.789, 19.299], [6.031, 10.679, 21.629], [7.784, 10.357, 23.44], [9.692, 2.831, 19.354], [2.531, 5.423, 21.63], [4.049, 3.814, 14.332], [6.081, 8.421, 19.348], [9.527, 10.678, 21.619], [4.156, 4.002, 19.696], [2.526, 2.702, 21.435], [9.523, 6.845, 17.7], [4.281, 1.293, 21.92], [9.531, 9.206, 23.008], [0.778, 1.29, 21.908], [9.519, 2.706, 21.429], [4.255, 1.493, 19.726], [2.431, 1.525, 17.712], [7.806, 6.825, 19.71], [7.779, 2.664, 23.392], [4.281, 6.541, 21.919], [7.379, 4.555, 16.166], [2.532, 9.204, 23.013], [6.041, 7.957, 21.434], [2.534, 7.95, 21.43], [2.533, 10.675, 21.622], [4.275, 5.102, 23.45], [0.801, 1.485, 19.77], [6.163, 10.086, 18.105], [0.78, 7.909, 23.378], [0.848, 4.012, 19.499], [2.645, 4.761, 15.528], [7.665, 5.804, 17.772], [7.79, 7.913, 23.391], [6.03, 5.43, 21.637], [4.578, 5.159, 16.394], [7.778, 1.297, 21.914], [0.78, 6.536, 21.912], [4.321, 5.485, 18.361], [4.274, 2.659, 23.396], [6.323, 4.633, 18.721], [4.286, 7.91, 23.389], [7.78, 5.107, 23.447], [9.529, 5.423, 21.626], [5.757, 8.075, 12.288], [6.036, 9.207, 23.018], [9.526, 3.953, 23.018], [0.782, 10.35, 23.433], [4.326, 7.873, 16.062], [4.466, 6.07, 13.054], [5.892, 7.24, 14.612], [5.655, 3.553, 15.787], [0.628, 5.03, 16.178], [7.415, 2.91, 12.614], [9.667, 9.596, 17.672], [0.848, 9.327, 19.582], [4.934, 10.293, 15.765], [5.366, 2.308, 17.394], [8.161, 7.49, 13.076], [4.046, 2.015, 12.911], [9.349, 3.415, 16.055], [2.464, 9.464, 17.524], [0.898, 6.738, 13.769], [4.232, 0.31, 17.778], [2.415, 6.714, 12.116]]}, "run_times": ["melt and quench of 2 cells with the learned potential PET-MAD, 64 runs (161 atoms): 2,062 to 7,058 s each on 4 vCPUs (AMD EPYC, Intel Xeon).", "r²SCAN relaxation, 128 runs (161 atoms): 92 to 856 s each on 16 vCPUs (AMD EPYC, Intel Xeon).", "HSE06 single point, 4 runs (161 atoms): 427 to 442 s each on 16 vCPUs (AMD EPYC)."]}